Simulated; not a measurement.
{"material": "amorphous Nb₆₀Ti₁₉Hf₁₃Zr₈ oxide", "nominal_atomic_percent": {"Hf": 3.94, "Nb": 18.18, "O": 69.7, "Ti": 5.76, "Zr": 2.42}, "how_its_cells_were_made": "The learned potential PET-MAD-S 1.6 cooled 6 melts of about 99 atoms (starting temperature 3400 to 3800 K) at 75 to 84 K/ps, with its pressure corrected to DFT's, to 45% of their starting temperature, and then to 300 K in a few ps. VASP, in r²SCAN+rVV10 without spin, then relaxed each glass's atoms and volume at 0 K. Springs kept the hot anions from pairing. So fast a quench leaves more disorder than a real glass has, and the composition may really crystallise or unmix.", "cell": "Number 6 of 6. One cell's values scatter about the glass's.", "atoms_in_the_cell": {"Hf": 4, "Nb": 18, "O": 69, "Ti": 6, "Zr": 2}, "structure": {"method": "A learned potential's quench, last relaxed in r²SCAN+rVV10 by our DFT code.", "cubic_cell_side_angstrom": 10.821, "positions_angstrom": {"Hf": [[3.75, 0.01, 3.51], [0.15, 7.74, 6.25], [9.42, 9.23, 8.4], [0.55, 9.02, 3.08]], "Nb": [[2.17, 1.7, 8.83], [5.7, 2.9, 9.6], [5.92, 8.78, 9.97], [3.29, 7.39, 4.83], [1.09, 5.78, 2.26], [10.76, 6.86, 10.2], [8.87, 1.41, 5.83], [10.65, 3.08, 0.45], [9.06, 1.66, 9.05], [8.1, 8.86, 5.05], [5.44, 2.54, 5.95], [4.74, 9.83, 6.78], [2.64, 4.78, 6.44], [3.56, 3.51, 3.61], [6.26, 5.81, 3.92], [5.74, 8.54, 2.2], [6.14, 1.55, 2.14], [8.71, 4.33, 3.31]], "O": [[9.88, 10.77, 9.58], [4.1, 5.57, 7.26], [10.0, 3.19, 2.21], [3.59, 3.18, 5.81], [2.51, 1.78, 3.79], [6.36, 9.3, 6.05], [6.89, 4.44, 9.45], [1.72, 3.15, 10.5], [7.16, 1.69, 9.19], [9.12, 6.1, 9.64], [7.15, 8.58, 0.9], [4.96, 1.78, 3.94], [8.98, 2.86, 7.35], [7.15, 0.37, 1.12], [5.7, 10.37, 3.04], [8.75, 0.33, 7.43], [7.24, 2.2, 5.49], [9.38, 1.59, 0.23], [2.22, 0.68, 7.35], [4.32, 3.73, 2.09], [0.13, 9.71, 6.89], [7.28, 5.79, 7.45], [0.23, 2.01, 8.53], [3.96, 8.68, 3.59], [1.73, 6.49, 6.15], [5.7, 7.12, 9.32], [1.71, 7.18, 3.37], [4.69, 8.97, 0.66], [7.35, 5.09, 2.34], [0.08, 1.51, 5.93], [1.55, 8.82, 5.1], [0.58, 0.07, 4.08], [7.2, 7.95, 3.7], [5.69, 3.55, 7.48], [3.96, 1.01, 1.59], [9.46, 3.55, 9.74], [0.01, 7.69, 8.32], [8.51, 10.65, 4.74], [3.35, 10.58, 5.44], [7.56, 9.45, 9.33], [10.19, 5.05, 7.33], [5.14, 6.85, 5.02], [9.88, 9.81, 2.06], [0.51, 7.44, 1.21], [2.65, 5.58, 1.13], [5.34, 6.74, 2.4], [0.04, 5.05, 0.56], [10.17, 5.54, 3.14], [0.89, 1.65, 1.62], [7.92, 5.33, 4.77], [4.85, 9.73, 8.66], [9.92, 8.23, 4.47], [2.0, 0.32, 10.1], [2.17, 10.03, 2.22], [3.18, 5.36, 4.51], [5.48, 4.19, 4.45], [5.85, 2.58, 0.54], [4.02, 2.05, 9.14], [4.38, 4.6, 9.72], [7.43, 2.57, 2.84], [8.78, 8.14, 6.69], [1.63, 3.98, 2.95], [1.91, 3.72, 7.9], [3.69, 8.29, 6.5], [1.65, 6.16, 9.56], [9.46, 2.88, 4.57], [5.19, 0.92, 6.76], [9.73, 8.5, 10.36], [1.01, 3.81, 5.5]], "Ti": [[8.62, 4.9, 8.4], [5.72, 5.5, 8.29], [0.1, 3.38, 7.03], [1.33, 10.66, 5.83], [2.66, 4.84, 10.32], [2.29, 0.62, 1.05]], "Zr": [[8.81, 10.16, 0.53], [0.54, 2.29, 3.73]]}}, "density": {"method": "The volume that VASP's r²SCAN+rVV10 gave after the learned potential's quench.", "known_error": "It was 4% from the measured density (root mean square) in 45 oxide glasses and dense films.", "g_per_cm3": 5.19}, "thermal_conductivity": {"method": "Calculated by the harmonic theory of Allen and Feldman, in r²SCAN+rVV10 without spin, by our plane-wave PAW DFT code. That relaxed the cell's atoms again at its volume, to 0.003 eV/Å, and found its force constants by perturbation theory, at 500 eV and Γ. They were interpolated to 4×4×4 wavevectors, with the long-ranged forces of the Born charges. A mode's diffusivity sums its couplings to the others by the heat flux, and we gave that sum's delta function a Gaussian's standard deviation of 1.2 meV, which is four spacings of the lower half of the modes. The modes have Bose–Einstein statistics, and the structure is frozen at every temperature. Anharmonicity, the long free paths of sound waves, any electrons' heat and a film's interfaces are left out.", "known_error": "It usually reads low, and it failed its check on films. For about 55 bulk oxide glasses at room temperature, it gave a median 0.8 of the measured value, and 0.65 to 1.1 for eight in ten. About a quarter of those were measured as diffusivities, which we multiplied by our own heat capacities. For 19 oxide and nitride films the median was 0.8 too, but that range was 0.5 to 1.6, and it predicted the changes between one laboratory's films no better than assuming none. In–Zn and In–Ga–Zn oxides read 0.45 to 0.75, and no oxide of Hf or Zr could be checked. Other temperatures are nearly unchecked, and the cold values can be much lower still, as Si₃N₄'s was at 100 K.", "at_300_k_w_per_m_k": 0.888, "along_x_y_and_z_at_300_k_w_per_m_k": [0.995, 0.846, 0.823], "by_temperature_w_per_m_k": {"100 K": 0.413, "150 K": 0.59, "200 K": 0.722, "250 K": 0.818, "300 K": 0.888, "400 K": 0.979, "500 K": 1.03, "600 K": 1.06}}, "dielectric_response": {"method": "Perturbation theory in r²SCAN+rVV10 by our DFT code, on a shifted 2×2×2 mesh, with the ions' part from the harmonic modes at Γ. One soft mode can dominate that part in a cell.", "known_error": "These weren't themselves checked against measurements. In 356 oxide cells both constants were a median 2% above those of a method in VASP, whose static constant erred by about 25% against measured oxides. That one was 1.6 to 1.8 times too high for five of nine films with much La or Zr, and only 0.4 to 0.6 of the four highest measured constants, those of Nb₂O₅, SrTa₂O₆, LaLuO₃ and a bismuth borate.", "electronic_dielectric_constant": 5.05, "static_dielectric_constant": 26.3, "mean_born_charges_e": {"Hf": 5.44, "Nb": 6.46, "O": -2.6, "Ti": 5.03, "Zr": 5.53}}, "run_times": ["r²SCAN+rVV10 relaxation, perturbation theory with a field and Allen–Feldman sums in our DFT code (99 atoms): 549 s on 16 vCPUs (AMD EPYC)."]}